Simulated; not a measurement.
{"film": "amorphous InGaZnO₄", "defect": "an oxygen vacancy", "method": "Plane-wave PAW DFT in VASP 6.6.1, with the potentials In_d, Ga_d_GW, Zn, O and H, at 450 eV, in a periodic amorphous cell of about 72 metal atoms, made self-consistent at the one k-point (¼, ¼, ¼). Each run begins with a rough one in PBEsol, which in a charged cell gives a BRMIX warning, as it starts from neutral atoms. Every run is a single point at a structure that r²SCAN relaxed in our DFT code, in a cell that a learned potential had quenched. A defect's structure is a minimum from a search about one site. It needn't be the lowest there, nor its charge the stable one. The cell has one defect for about 100 O, and a uniform background cancels any charge. Its O are matched to the perfect film's by the least movement, which also names any vacant site, and a distance from the defect is from the nearest of that site and its H. r²SCAN and LAK are meta-GGAs, and HSE06 is a screened hybrid. A hyperfine coupling, as ESR or ENDOR sees it, is between the cell's one unpaired electron and a nucleus, with the atoms at rest, scalar relativity and no spin–orbit coupling. It has an isotropic (Fermi contact) part and a dipolar one, and its principal values include both. The core's polarisation is included for O, and left out for the metals. The nuclear g-factors are 5.586 for ¹H, −0.758 for ¹⁷O, 1.231 for ¹¹⁵In, 1.344 for ⁶⁹Ga and 0.350 for ⁶⁷Zn, from PySCF's table. An atom's spin is that within its own sphere, so the atoms' spins add up to less than one, and H's small sphere holds only about 37% of a neutral H atom's. The spread is the share of the atoms over which the spin lies, by the participation ratio of their spins' sizes. The pattern's standard deviation is that in field of all the ESR lines together, resolved splittings included, from the couplings of all the cell's In, Ga and H, taken as those isotopes, over all directions, at a g of 2 and in a much greater field. It isn't one line's width, and where one nucleus gives most of it, ESR may see separate lines. In, Ga and Zn count as bonded to O within 2.65, 2.35 and 2.5 Å, and to H within 2.45, 2.2 and 2.25, and H to O within 1.3.", "film's_making": "The film is modelled by 8 cubic, periodic and stoichiometric cells of 168 atoms, with no surface and no hydrogen of their own. A learned potential cooled each from a melt, at 10 K/ps from 1,900 to 700 K, at no pressure. r²SCAN relaxed the cells to zero pressure, though a cube keeps a shear stress of about 1 GPa, and aged them: it put a vacancy (neutral, and +2) or a proton at each O, or a hydride beside each metal atom, relaxed, undid that and relaxed again, and kept any form that was over 0.04 eV lower with no O–O or metal–metal bond. A wider search can still find lower ones. A sputtered or ALD film isn't made so, and its structure may differ.", "known_errors": "Such a form is almost never the stable one, and many sites have none. Of about 2,100, 99% lay over the mean of the two neighbouring charges in HSE06, and a neutral H atom by 1.7 to 3.2 eV. In eight small radicals in r²SCAN, each element's largest principal values were on average within 3% of those of PySCF with all electrons. In another, whose spin lies in a p orbital of O, r²SCAN's isotropic part there was 50% too large, and HSE06's 4%. At a Zn with spin in its d shell, the core's term that is left out can exceed the isotropic coupling. In six defects' cells in r²SCAN, four k-points moved the largest isotropic coupling by at most 3%, though in three the gap closed, so a larger cell, which wasn't tried, might not hold the electron so. LAK's and HSE06's values are at r²SCAN's structure, and would differ at their own. No second code has repeated a film.", "lab_check": "Against the largest principal values at ten nuclei, of interstitial Zn in ZnSe, H in CaF₂, muonium in MgO and the radicals ZnH, GaO and InO, HSE06's median miss was 5%, with eight within 30%, which passes our bars of 15% and three quarters. r²SCAN's was 5%, and LAK's 6%. But the only Ga and In among them, in GaO and InO, were 46 and 68% too small in HSE06, 30 and 44% in r²SCAN, and 10 and 12% in LAK. We found no measured coupling of a vacancy, or in a film.", "series": "Hyperfine couplings: oxygen vacancies in amorphous InGaZnO₄", "cell": {"name": "cell 6, site 92", "atoms_with_no_defect": "In24 Ga24 Zn24 O96", "side_Å": 12.75, "film's_density_g/cm³": 5.84}, "charge": "+1", "metals_about_the_vacant_site_in_the_perfect_film": "In2GaZn", "atoms_within_4_Å_of_the_defect_or_described_below,_by_their_numbers_in_this_cell,_xyz_in_Å": "the vacant site: 0.00 0.00 0.00; O 90: 0.34 2.06 -0.59; Zn 60: 0.54 -1.35 -1.62; In 10: -0.74 -1.76 1.05; In 6: -1.73 1.70 -0.30; Ga 31: 1.85 2.00 0.39; O 115: -1.20 -2.23 -1.28; O 84: 0.88 -1.53 2.35; O 89: -2.50 1.26 1.54; O 102: 1.49 1.81 2.17; Zn 68: 0.71 0.37 3.12; O 119: 2.16 -2.16 -1.18; O 105: -0.05 -0.67 -3.26; O 161: -1.99 1.55 -2.32; O 103: 3.31 1.06 -0.11; Ga 38: -0.64 1.01 -3.42; O 79: -2.76 -1.67 1.67; O 162: 0.19 -3.74 0.57; O 166: -1.06 -0.61 3.75; Zn 53: 0.18 3.50 -1.90; Zn 58: 2.80 -1.59 2.36; In 8: -2.96 -1.98 -2.56", "about_this_form": ["In r²SCAN this form's highest filled level lies over the conduction edge or within 0.6 eV of it, so in a larger cell the band may take its electrons."], "electrons": "one more than O²⁻, OH⁻, H⁻ and H₂ need", "spin's_spread": {"r²SCAN": 0.058, "LAK": 0.054, "HSE06": 0.045}, "atom_with_the_most_spin_in_its_sphere": {"r²SCAN": "In 10", "LAK": "In 10", "HSE06": "In 10"}, "nuclei,_which_are_any_H_and_the_atoms_with_the_most_spin_or_contact_density": [{"nucleus": "¹¹⁵In of atom 10", "neighbours": "O at 2.10, 2.11, 2.24 and 2.42 Å; nearest metal Zn at 2.99 Å", "from_the_defect_Å": 2.18, "in_the_perfect_film": "O at 2.09, 2.09, 2.19, 2.21 and 2.41 Å; nearest metal Zn at 3.01 Å", "moved_from_there_Å": 0.09, "spin_in_s,_p_and_d": {"r²SCAN": "0.103 0.053 0.007", "LAK": "0.108 0.059 0.005", "HSE06": "0.123 0.054 0.009"}, "isotropic_coupling_MHz": {"r²SCAN": 3232, "LAK": 3212, "HSE06": 3538}, "principal_values_MHz": {"r²SCAN": [3172, 3176, 3349], "LAK": [3145, 3149, 3342], "HSE06": [3472, 3475, 3666]}}, {"nucleus": "¹⁷O of atom 115", "neighbours_(and_how_many_O_each_metal_has)": "Ga at 1.90 Å (5 O), Zn at 1.98 Å (3 O), In at 2.19 Å (4 O), In at 2.42 Å (4 O)", "from_the_defect_Å": 2.84, "in_the_perfect_film": "Ga at 1.88 Å (5 O), Zn at 1.98 Å (4 O), In at 2.16 Å (4 O), In at 2.41 Å (5 O)", "moved_from_there_Å": 0.12, "spin_in_s,_p_and_d": {"r²SCAN": "0.012 0.054 0.000", "LAK": "0.012 0.059 0.000", "HSE06": "0.013 0.055 0.000"}, "isotropic_coupling_MHz": {"r²SCAN": -107, "LAK": -110, "HSE06": -115}, "principal_values_MHz": {"r²SCAN": [-96, -97, -129], "LAK": [-99, -99, -131], "HSE06": [-104, -104, -138]}}, {"nucleus": "¹⁷O of atom 84", "neighbours_(and_how_many_O_each_metal_has)": "Zn at 1.92 Å (4 O), Zn at 2.05 Å (5 O), In at 2.10 Å (4 O), In at 2.36 Å (6 O)", "from_the_defect_Å": 2.94, "in_the_perfect_film": "Zn at 1.91 Å (4 O), Zn at 2.06 Å (5 O), In at 2.09 Å (5 O), In at 2.28 Å (6 O)", "moved_from_there_Å": 0.09, "spin_in_s,_p_and_d": {"r²SCAN": "0.007 0.059 0.000", "LAK": "0.007 0.063 0.000", "HSE06": "0.008 0.060 0.000"}, "isotropic_coupling_MHz": {"r²SCAN": -60.1, "LAK": -61.8, "HSE06": -64.3}, "principal_values_MHz": {"r²SCAN": [-48.6, -48.9, -82.7], "LAK": [-50.5, -51.0, -83.9], "HSE06": [-52.2, -52.5, -88.3]}}, {"nucleus": "⁶⁷Zn of atom 60", "neighbours": "O at 1.86, 1.88 and 1.98 Å; nearest metal Zn at 2.89 Å", "from_the_defect_Å": 2.18, "in_the_perfect_film": "O at 1.91, 1.93, 1.98 and 2.03 Å; nearest metal Zn at 2.92 Å", "moved_from_there_Å": 0.27, "spin_in_s,_p_and_d": {"r²SCAN": "0.008 0.011 0.009", "LAK": "0.007 0.011 0.010", "HSE06": "0.009 0.011 0.008"}, "isotropic_coupling_MHz": {"r²SCAN": 36.4, "LAK": 29.4, "HSE06": 37.2}, "principal_values_MHz": {"r²SCAN": [32.2, 35.0, 42.1], "LAK": [24.5, 27.6, 36.0], "HSE06": [33.1, 35.5, 43.0]}}, {"nucleus": "¹¹⁵In of atom 6", "neighbours": "O at 2.04, 2.04, 2.12 and 2.13 Å; nearest metal Zn at 3.08 Å", "from_the_defect_Å": 2.44, "in_the_perfect_film": "O at 2.06, 2.10, 2.15, 2.17 and 2.27 Å; nearest metal Ga at 3.03 Å", "moved_from_there_Å": 0.21, "spin_in_s,_p_and_d": {"r²SCAN": "0.012 0.006 0.004", "LAK": "0.010 0.005 0.005", "HSE06": "0.012 0.007 0.004"}, "isotropic_coupling_MHz": {"r²SCAN": 363, "LAK": 283, "HSE06": 326}, "principal_values_MHz": {"r²SCAN": [352, 355, 384], "LAK": [271, 274, 304], "HSE06": [314, 316, 348]}}, {"nucleus": "¹¹⁵In of atom 8", "neighbours": "O at 2.05, 2.09, 2.19 and 2.20 Å; nearest metal Zn at 3.05 Å", "from_the_defect_Å": 4.39, "in_the_perfect_film": "O at 2.06, 2.10, 2.16 and 2.19 Å; nearest metal Zn at 3.17 Å", "moved_from_there_Å": 0.12, "spin_in_s,_p_and_d": {"r²SCAN": "0.005 0.002 0.001", "LAK": "0.004 0.002 0.001", "HSE06": "0.005 0.002 0.001"}, "isotropic_coupling_MHz": {"r²SCAN": 153, "LAK": 124, "HSE06": 142}, "principal_values_MHz": {"r²SCAN": [150, 151, 159], "LAK": [121, 122, 130], "HSE06": [138, 139, 149]}}], "ESR_pattern's_standard_deviation_mT": {"whole": {"r²SCAN": 334.8, "LAK": 331.6, "HSE06": 365.3}, "without_the_nucleus_that_adds_most": {"r²SCAN": 44.5, "LAK": 34.9, "HSE06": 39.5}}, "run_times": ["r²SCAN single point with spin, and hyperfine couplings, in VASP (167 atoms): 3,836 s on 16 vCPUs (Intel Xeon).", "LAK single point with spin, and hyperfine couplings, in VASP (167 atoms): 2,218 s on 16 vCPUs (AMD EPYC).", "HSE06 single point with spin, and hyperfine couplings, in VASP (167 atoms): 2,119 s on 32 vCPUs (AMD EPYC)."]}